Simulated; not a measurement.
{"formula": "CaCO3", "space_group": "R-3c", "property": "dielectric response", "method": {"name": "r²SCAN perturbation theory, at 0 K", "program": "dft", "known_error": "In our tests against measurements, in r²SCAN, electronic permittivities of main-group and closed-shell compounds were typically 4% too high (65 crystals), and static ones under 20 were 4% off (85, mostly measured at room temperature)."}, "notes": ["The indices and the reflectance, at normal incidence, hold well below the gap and above the vibrations, and the polarisability is by Clausius and Mossotti's relation. A single permittivity is a mean over directions, and the single index and the reflectance follow from the mean electronic permittivity. The principal indices are listed lowest first, and the birefringence is their spread.", "Tensors have x along a and y in the plane of a and b, and a Born tensor is that of the atom at its site's listed position, with a row for each direction of the field.", "The listed frequencies are harmonic, at Γ and transverse, with each degenerate set given once. Stability away from Γ wasn't calculated.", "The remaining notes are on the crystal's structure and ground state.", "The gap in r²SCAN is typically 20 to 30% too narrow, by our tests."], "structure": {"cell": {"a": 5.003, "c": 16.97}, "sites": [["Ca", "6b", 0, 0, 0], ["C", "6a", 0, 0, 0.25], ["O", "18e", 0.2571, 0, 0.25]], "relaxed_in": "r²SCAN", "starting_structure": "a measured one from the Crystallography Open Database"}, "values": {"static_permittivity": 8.45, "electronic_permittivity": 2.63, "ionic_permittivity": 5.83, "refractive_index": 1.62, "principal_refractive_indices": [1.504, 1.675, 1.675], "birefringence": 0.171, "reflectance_below_the_gap": 0.056, "electronic_polarisability_Å3_per_formula_unit": 5.14, "static_permittivity_tensor": [[8.86, 0, 0], [0, 8.86, 0], [0, 0, 7.64]], "electronic_permittivity_tensor": [[2.81, 0, 0], [0, 2.81, 0], [0, 0, 2.26]], "born_charges_e": [{"site": "Ca", "mean": 2.46, "tensor": [[2.49, 0.2, 0], [-0.2, 2.49, 0], [0, 0, 2.39]]}, {"site": "C", "mean": 2.26, "tensor": [[3.24, 0, 0], [0, 3.24, 0], [0, 0, 0.32]]}, {"site": "O", "mean": -1.57, "tensor": [[-2.58, 0, 0], [0, -1.24, -0.21], [0, -0.2, -0.9]]}], "infrared_active_frequencies_cm-1": [98, 101, 224, 297, 308, 708, 859, 1412], "permittivity_that_each_adds": [1.21, 1.69, 0.65, 1.29, 0.56, 0.01, 0.03, 0.4], "other_optical_frequencies_cm-1": [160, 177, 285, 290, 317, 709, 865, 1094, 1095, 1443], "highest_polar_longitudinal_frequency_cm-1": 1560}, "measured": ["The measured highest Raman-active phonon that isn't an LO mode is 1440 cm⁻¹, by Raman spectroscopy, on a powder (Kim et al., RSC Advances, 2023).", "The measured static permittivity is 8.84, at 900 MHz, at room temperature, by matching to immersion liquids, on a powdered mineral (Church et al., Bureau of Mines Report of Investigations 9194, 1988).", "The measured static permittivity is 8.31, along c (quoted by Boström et al., arXiv:2309.08240, 2023).", "The measured static permittivity is 8.68, in the basal plane (quoted by Boström et al., arXiv:2309.08240, 2023).", "The measured electronic permittivity is 2.17, along c, by far-infrared reflectance (quoted by Janovec et al., 2025).", "The measured electronic permittivity is 2.63, in the basal plane, by far-infrared reflectance (quoted by Janovec et al., 2025).", "The measured refractive index is 1.486, for light of 589 nm polarised along c, on a single crystal (quoted by Winchell and Meek, 1947).", "The measured refractive index is 1.658, for light of 589 nm polarised in the basal plane, on a single crystal (quoted by Winchell and Meek, 1947).", "A measured frequency includes anharmonicity, which a harmonic one leaves out, and a mode that the measurement doesn't see can lie higher.", "A static permittivity can change greatly with temperature where a phonon is soft.", "An index that is measured with visible or near-infrared light lies above its long-wavelength limit, and the more so the nearer the light is to the gap.", "Measured on CaCO3 (calcite, R-3c): highest zone-centre phonon 1440 cm⁻¹ (powder, film, micro-Raman).", "Measured: refractive index 1.58 (chalk, powder, average index).", "Measured: refractive index 1.6 (calcite, at 589 nm, single value).", "Measured: refractive index 1.59 (293 K, average value).", "Measured: size of the birefringence 0.18 (calcite, at 589 nm).", "Measured: size of the birefringence 0.172 (calcite, at 589 nm).", "Measured: size of the birefringence 0.172 (chalk pigment).", "Measured: static permittivity 8 (calcite).", "Measured: static permittivity 8.67 (calcite)."], "ground_state": {"method": "r²SCAN", "program": "dft", "energy_above_hull_meV_per_atom": 0, "magnetic_order": "none"}, "notes_on_the_results": {"notes": ["Of the 5.83 that the ions add to the mean permittivity, 1.69 comes from the vibration at 101 cm⁻¹ (kinetic energy 72% O and 27% Ca), 1.29 from that at 297 cm⁻¹ (52% O and 43% Ca) and 1.21 from that at 98 cm⁻¹ (79% O and 19% Ca). The polar vibrations' mean frequency, weighted by what each adds and taken over inverse squares, is 134 cm⁻¹.", "The lowest optical vibration's kinetic energy is 79% O and 19% Ca, and the highest one's 74% C and 26% O.", "The structure's symmetry forbids piezoelectricity."]}, "run_times": {"this_property": ["r²SCAN DFPT Γ-point phonons, permittivity and Born charges with their ground state (10 atoms, 108 k-points): 32 s on 16 vCPUs (AMD EPYC)."]}}